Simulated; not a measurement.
{"formula": "BiTiBO5", "space_group": "C2/c", "property": "effective masses", "method": {"name": "r²SCAN without spin–orbit coupling or phonons, as the bare bands' conductivity masses, averaged over each edge's carriers at 300 K", "program": "The DFT code and BoltzTraP2 26.3.1", "known_error": "In our tests against HSE06 with spin–orbit coupling, r²SCAN's mean masses were 8% off for the electrons of 12 semiconductors and 13% off for the holes of nine, which were mostly too light."}, "notes": ["A carrier's mass is the harmonic mean over directions.", "The distance to the next band is the least at one k-point, among the states within 0.1 eV of the edge.", "Spin–orbit coupling on its heavy atoms can change the masses markedly.", "Coordinates of k are in the reciprocal axes of the conventional cell."], "values": {"electron_mass_mₑ": 2.2, "electron_masses_by_direction_mₑ": {"at 2° from c": 0.81, "at 2° from the normal to the bc plane": 12, "along b": 18}, "electron_density_of_states_mass_mₑ": 5.8, "effective_density_of_conduction_states_at_300_K_per_cm3": 3.5e+20, "conduction_bottom_at": "zone-boundary point k = (0.5, 0.5, 0)", "distance_to_the_next_conduction_band_eV": 0.15, "hole_mass_mₑ": 1.1, "hole_masses_by_direction_mₑ": {"along b": 0.74, "at 12° from the normal to the bc plane": 1.0, "at 12° from c": 2.6}, "hole_density_of_states_mass_mₑ": 1.2, "effective_density_of_valence_states_at_300_K_per_cm3": 3.3e+19, "valence_top_at": "Γ", "distance_to_the_next_valence_band_eV": 0.82}, "structure": {"cell": {"a": 6.373, "b": 8.538, "c": 6.892, "beta": 112.89}, "sites": [["Bi", "4e", 0, 0.3402, 0.25], ["Ti", "4a", 0, 0, 0], ["B", "4e", 0, 0.6821, 0.25], ["O", "4e", 0, 0.0747, 0.25], ["O", "8f", 0.0947, 0.2174, 0.6239], ["O", "8f", 0.1766, 0.4235, 0.903]], "relaxed_in": "r²SCAN", "starting_structure": "a calculated one from the Alexandria database"}, "ground_state": {"method": "r²SCAN", "program": "dft", "energy_above_hull_meV_per_atom": 92, "magnetic_order": "none"}, "notes_on_the_results": {"notes": ["The remaining notes are on the crystal's structure and ground state.", "Without spin–orbit coupling, a wide gap in r²SCAN of an oxide of Bi is typically within about 10% of the measured edge of absorption."]}, "run_times": {"this_property": ["r²SCAN single point with band energies, 5 runs (16 atoms, 63 k-points): from 8 s (bands at 93 k-points) to 16 s (bands at 320 k-points) on 16 vCPUs (AMD EPYC), summing to 64 s.", "BoltzTraP2, band interpolation and Boltzmann transport (16 atoms, 5 bands, 605 irreducible k-points): 8 s on 4 vCPUs (Intel Xeon).", "Together these used 18 vCPU-minutes."]}}